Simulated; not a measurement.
{"formula": "K2NaInCl6", "space_group": "P2_1/c", "property": "relaxed structure and formation energy", "method": {"name": "r²SCAN+rVV10", "program": "dft"}, "notes": ["A learned potential took the relaxation's first steps, and DFT finished it. No distortion of lower symmetry was looked for, except any that an order of spins or orbitals brings, so the crystal may be unstable against one.", "The hull is built from a list of measured and predicted phases of these elements, in the same method. Most of those were relaxed by a learned potential and then loosely by DFT, which in a few left the potential's cell as it was.", "A label such as Cl1 counts that element's sites, in the structure's order.", "The formation energy is relative to bcc K, bcc Na, fcc In and Cl₂ molecules.", "The gap of a halide in r²SCAN+rVV10 is typically 25 to 35% too narrow, by our tests."], "caution": "Some of these results are doubtful; see the notes after them.", "structure": {"cell": {"a": 7.017, "b": 7.377, "c": 12.298, "beta": 124.53}, "sites": [["K", "4e", 0.2266, 0.0739, 0.7508], ["Na", "2a", 0, 0, 0], ["In", "2d", 0.5, 0, 0.5], ["Cl", "4e", 0.1596, 0.1864, 0.4545], ["Cl", "4e", 0.2725, 0.7104, 0.4551], ["Cl", "4e", 0.3512, 0.0173, 0.26]], "relaxed_in": "r²SCAN+rVV10", "before_relaxation": {"source": "a calculated one from the Alexandria database", "space_group": "P2_1/c", "cell": {"a": 7.248, "b": 7.532, "c": 12.601, "beta": 124.81}, "sites": [["K", "4e", 0.2291, 0.067, 0.7493], ["Na", "2a", 0, 0, 0], ["In", "2d", 0.5, 0, 0.5], ["Cl", "4e", 0.169, 0.1891, 0.4545], ["Cl", "4e", 0.2672, 0.7173, 0.4523], ["Cl", "4e", 0.3539, 0.0227, 0.2621]]}}, "values": {"formation_energy_eV_per_atom": -1.98, "energy_above_hull_meV_per_atom": 0, "cohesive_energy_eV_per_atom": 3.33, "band_gap_eV": 4.29, "gap_is_direct": false, "least_direct_gap_eV": 4.33, "density_g_per_cm3": 2.71, "volume_Å3_per_atom": 26.23, "magnetic_order": "none", "dimensions_of_bonding": 3, "is_polar": false, "nearest_neighbours_Å": {"In–Cl": 2.52, "Na–Cl": 2.72, "K–Cl": 3.11}, "neighbours": {"K": "8 Cl at 3.11 to 3.50 Å [1 more Cl at 4.04 Å]", "Na": "6 Cl (2 at 2.72, 2 at 2.75 and 2 at 2.76 Å) [NaCl₆ octahedron]", "In": "6 Cl (2 at 2.52 and 4 at 2.53 Å) [InCl₆ octahedron]", "Cl1": "1 In at 2.53 Å, 1 Na at 2.76 Å and 3 K (1 at 3.11, 1 at 3.31 and 1 at 3.50 Å)", "Cl2": "1 In at 2.53 Å, 1 Na at 2.75 Å and 3 K (1 at 3.15, 1 at 3.34 and 1 at 3.47 Å)", "Cl3": "1 In at 2.52 Å, 1 Na at 2.72 Å and 2 K at 3.11 and 3.12 Å"}, "lowest_mixture_of_other_formulas": [{"formula": "K3InCl6", "space_group": "P2_1/c", "share_of_atoms": 0.667, "formation_energy_eV_per_atom": -2.017, "structure_is_from": "the Materials Project"}, {"formula": "Na3InCl6", "space_group": "P-31c", "share_of_atoms": 0.333, "formation_energy_eV_per_atom": -1.877, "structure_is_from": "the Materials Project"}], "energy_above_that_mixture_meV_per_atom": -9}, "notes_on_the_results": {"notes": ["Through its 6 Cl, Na shares corners with 6 In. Through its 6 Cl, In shares corners with 6 Na. That count leaves out K.", "Learned potentials relaxed some other structures of this formula and put them higher, and DFT didn't calculate them, so one may still be lower. The nearest is in space group Fm-3m, and is estimated to lie about 40 meV per atom higher.", "The relaxed crystal is itself among the listed phases, one from Alexandria.", "No moments survive from a start with parallel spins.", "The band gap is indirect, from the zone-boundary point k = (0.5, 0.5, −0.5) to Γ. The least direct gap lies at Γ. Here k is in the reciprocal axes of the conventional cell."], "on_the_method": {"known_error": "On compounds with a large volume per atom in our tests, it missed measured formation enthalpies by 0.06 eV per atom and volumes by 1.7% on average. Its competing phases and elements may have used any of our builds. Put on one zero, their energies agreed within 0.13 meV per atom in nine of ten, but about one magnetic run in fifty ended in another state."}}, "run_times": {"relaxation_and_ground_state": ["The learned potential PET-MAD, first guess at the structure, which DFT may not use (20 atoms): 11 s on 4 vCPUs (AMD EPYC).", "r²SCAN+rVV10 single point, 2 runs (20 atoms): 6 s (24 k-points, spin-polarised) and 15 s (72 k-points) on 16 vCPUs.", "r²SCAN+rVV10 relaxation (20 atoms, 24 k-points, 5 steps): 8 s on 16 vCPUs (AMD EPYC).", "r²SCAN+rVV10 single point with band energies, 2 runs (20 atoms, 24 k-points): 21 s (bands at 35 k-points) and 37 s (bands at 54 k-points) on 16 vCPUs (Intel Xeon).", "Together these used 24 vCPU-minutes."]}}